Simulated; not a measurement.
{"formula": "C6H6AgNO4", "space_group": "P2_1/c", "property": "refractive index and optical absorption", "method": {"name": "r²SCAN+rVV10 by independent particles, moved to HSE06's gap, without excitons, local fields, phonons or spin–orbit coupling", "program": "dft", "known_error": "In our tests on 54 crystals with direct gaps over 1.2 eV, it missed the refractive index measured below the gap by 3% on average, while Abbe numbers were about a quarter too high, and absorption near the edge was often only half the measured."}, "notes": ["Local fields, which are strong in a molecule or a molecular ion, would lower the index most along its bonds, and can halve the birefringence, though they hardly changed a carbonate's.", "The onsets share the error of HSE06's gap. In our tests on 80 compounds of Cu or Ag, HSE06 missed the measured gap by 0.35 eV on average, and was usually too narrow.", "Coordinates of k are in the reciprocal axes of the conventional cell.", "The remaining notes are on the crystal's structure and ground state.", "r²SCAN+rVV10 puts Cu's and Ag's filled d levels too high, so such a compound's gap is typically 0.6 to 1.1 eV too narrow, and can close."], "caution": "The crystal's structure or ground state is in some doubt; see the notes after the results.", "structure": {"cell": {"a": 3.455, "b": 17.269, "c": 11.396, "beta": 93}, "sites": [["Ag", "4e", 0.1899, 0.0294, 0.4075], ["C", "4e", 0.1549, 0.708, 0.4484], ["C", "4e", 0.1487, 0.647, 0.9229], ["C", "4e", 0.2266, 0.635, 0.4065], ["C", "4e", 0.2344, 0.7269, 0.8817], ["C", "4e", 0.3951, 0.7379, 0.7733], ["C", "4e", 0.4621, 0.6884, 0.2336], ["O", "4e", 0.0139, 0.141, 0.481], ["O", "4e", 0.1691, 0.0824, 0.867], ["O", "4e", 0.2468, 0.5923, 0.8576], ["O", "4e", 0.4386, 0.5561, 0.2602], ["N", "4e", 0.3749, 0.6259, 0.2994], ["H", "4e", 0.0299, 0.7131, 0.5331], ["H", "4e", 0.021, 0.5887, 0.698], ["H", "4e", 0.1671, 0.5826, 0.4542], ["H", "4e", 0.3071, 0.0363, 0.8432], ["H", "4e", 0.4128, 0.1754, 0.3491], ["H", "4e", 0.4741, 0.6888, 0.7201]], "relaxed_in": "r²SCAN+rVV10", "starting_structure": "a measured one from the Crystallography Open Database"}, "values": {"refractive_index_at_long_wavelengths": 1.88, "electronic_permittivity": 3.52, "refractive_index_at_589_nm": 1.95, "refractive_index_at_589_nm_by_polarisation": {"at 28° from a": 1.62, "at 25° from c": 2.0, "along b": 2.18}, "birefringence_at_long_wavelengths": 0.476, "birefringence_at_589_nm": 0.562, "abbe_number": 15, "onset_of_direct_absorption_at_1_per_μm_eV": 3.41, "onset_above_band_gap_eV": 0.27, "onset_of_direct_absorption_at_10_per_μm_eV": 4.08, "direct_absorption_at_589_nm_per_μm": 0, "efficiency_of_an_ideal_solar_cell_0.5_μm_thick_by_direct_absorption_percent": 1.7}, "ground_state": {"method": "r²SCAN+rVV10", "program": "dft", "energy_above_hull_meV_per_atom": 301, "magnetic_order": "none"}, "notes_on_the_results": {"notes": ["Every transition is moved up by 1.17 eV, which makes the least direct gap 3.17 eV, as in HSE06. The band gap in HSE06 is 3.15 eV, and without phonons nothing is absorbed between the two.", "The transition across r²SCAN+rVV10's least direct gap, at the zone-boundary point k = (0.5, 0, 0), is forbidden or nearly so: its Kane energy 2|p|²/m is under 0.01 eV. The first transition at that point whose mean Kane energy is 1 eV or more lies 1.56 eV higher.", "Some polarisation reaches 1 per μm at 3.37 eV, and at 3.52 eV all of them do, a spread of 0.15 eV. The first polarisation lies along b and the last at 23° from a, 90° apart.", "Up to 10 eV, the mean ε₂, smoothed by 0.1 eV, has peaks of 5.0 at 4.3 eV, 4.4 at 5.6 eV, 4.5 at 6.8 eV and 2.0 at 7.6 eV.", "Sunlight (AM1.5G) offers 1.2 mA/cm² above the band gap of 3.15 eV, of which a film 500 nm thick on a mirror, with no reflection at its front, absorbs 0.7. With only the radiative loss of a perfect absorber with that gap, a film's efficiency would be 1.7%.", "The remaining notes are on the crystal's structure and ground state.", "Its volume ends 6% smaller than in the measured structure from which it began.", "The crystal's strongest bonds, judged by their lengths, formed layers before its relaxation, and now form a three-dimensional network."]}, "run_times": {"this_property": ["HSE06 single point with band energies (72 atoms, 14 k-points, bands at 8 k-points): 39 s on 32 vCPUs (AMD EPYC).", "r²SCAN+rVV10 single point with independent-particle optics (72 atoms, 28 k-points, 14-point k-mesh for the optics, 324 bands, k·p interpolation between the k-points): 72 s on 16 vCPUs (AMD EPYC).", "r²SCAN+rVV10 single point with independent-particle optics (72 atoms, 28 k-points, 1 k-point for the optics, 92 empty bands): 41 s on 16 vCPUs (AMD EPYC).", "Together these used 51 vCPU-minutes."]}}